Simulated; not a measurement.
{"material": "amorphous Ge₁₅As₁₀Te₄₆Se₂₉", "nominal_atomic_percent": {"As": 10.0, "Ge": 15.0, "Se": 29.0, "Te": 46.0}, "how_its_cells_were_made": "A learned potential (a NEP) cooled 6 melts of about 100 atoms (starting temperature 1200 K) at 0.7 K/ps, under 0.3 GPa, and another, PET-MAD, annealed them. VASP, in r²SCAN+rVV10 without spin, then relaxed each glass's atoms and volume at 0 K. The melts were cooled under a load, which was chosen to bring six trial glasses near their measured densities. So fast a quench leaves more disorder than a real glass has, and the composition may really crystallise or unmix.", "cell": "Number 3 of 6. One cell's values scatter about the glass's.", "atoms_in_the_cell": {"As": 10, "Ge": 15, "Se": 29, "Te": 46}, "structure": {"method": "A learned potential's quench, last relaxed in r²SCAN+rVV10 by our DFT code.", "cubic_cell_side_angstrom": 15.02, "positions_angstrom": {"As": [[6.39, 11.19, 5.92], [4.12, 5.83, 0.21], [4.11, 11.1, 2.43], [3.14, 14.13, 0.85], [11.71, 3.11, 13.55], [0.18, 2.26, 12.89], [0.7, 10.17, 8.81], [2.81, 7.08, 8.02], [9.47, 11.31, 14.85], [5.02, 13.67, 11.53]], "Ge": [[6.46, 4.76, 10.09], [13.78, 3.95, 4.77], [0.74, 14.49, 7.4], [3.35, 1.15, 13.14], [11.72, 11.58, 13.87], [5.3, 4.74, 3.06], [10.57, 14.82, 14.6], [9.07, 10.47, 4.31], [10.3, 3.14, 0.53], [2.02, 3.36, 4.1], [4.88, 10.62, 10.9], [14.29, 0.39, 4.27], [6.16, 1.59, 11.66], [14.01, 11.41, 6.22], [8.68, 5.4, 1.88]], "Se": [[5.6, 1.0, 13.94], [0.73, 3.67, 6.07], [10.97, 4.75, 2.17], [4.12, 12.46, 9.61], [7.56, 4.68, 3.84], [4.59, 6.91, 2.34], [7.67, 3.41, 11.63], [5.69, 11.75, 12.8], [12.11, 12.65, 5.54], [8.25, 4.16, 14.91], [14.19, 5.93, 3.5], [8.76, 13.4, 13.97], [8.58, 10.62, 6.65], [11.83, 3.93, 6.1], [2.92, 4.85, 8.83], [0.38, 14.32, 9.74], [13.16, 2.23, 3.27], [1.07, 12.56, 6.06], [10.09, 1.0, 1.56], [10.5, 1.22, 12.7], [13.46, 10.89, 8.46], [13.85, 0.63, 6.59], [2.03, 12.35, 2.06], [13.62, 2.22, 14.72], [4.79, 3.63, 1.06], [2.06, 2.74, 14.36], [2.87, 0.59, 7.22], [3.88, 1.83, 10.9], [4.28, 3.61, 4.89]], "Te": [[11.21, 7.65, 7.49], [8.39, 14.6, 5.29], [6.23, 13.71, 6.86], [8.32, 6.1, 8.8], [12.01, 7.44, 10.5], [11.76, 12.41, 11.41], [2.88, 8.96, 11.31], [2.83, 6.79, 5.4], [6.05, 6.71, 13.61], [7.99, 2.62, 7.04], [11.86, 7.5, 0.09], [6.61, 9.14, 9.61], [9.44, 11.07, 10.63], [0.3, 7.55, 8.71], [14.53, 9.35, 4.73], [2.33, 9.44, 4.94], [13.53, 1.12, 9.89], [4.95, 9.61, 7.47], [11.41, 9.42, 3.82], [11.05, 3.49, 9.91], [5.47, 3.33, 8.15], [0.34, 3.23, 9.34], [10.06, 1.44, 8.44], [8.36, 7.92, 1.21], [10.95, 6.87, 4.72], [12.94, 13.7, 14.78], [1.12, 9.7, 0.08], [13.18, 9.45, 13.57], [14.7, 4.61, 11.79], [4.46, 5.87, 11.42], [2.21, 13.82, 13.39], [5.51, 13.08, 1.35], [7.34, 14.62, 10.57], [0.77, 10.74, 11.37], [14.07, 5.78, 14.74], [3.94, 9.49, 0.32], [8.67, 12.81, 3.19], [1.05, 4.85, 2.14], [12.57, 5.33, 8.25], [1.01, 7.4, 13.55], [9.46, 6.7, 11.27], [7.09, 8.99, 3.37], [12.97, 13.34, 3.25], [8.95, 9.57, 12.87], [3.96, 14.61, 5.14], [1.74, 0.79, 3.36]]}}, "density": {"method": "The volume that VASP's r²SCAN+rVV10 gave after the learned potential's quench.", "known_error": "It was about 4% under the measured density in 32 chalcogenide glasses and films.", "g_per_cm3": 4.9}, "thermal_conductivity": {"method": "Calculated by the harmonic theory of Allen and Feldman, in r²SCAN+rVV10 without spin, by our plane-wave PAW DFT code. That relaxed the cell's atoms again at its volume, to 0.003 eV/Å, and found its force constants by perturbation theory, at 300 eV and Γ. They were interpolated to 4×4×4 wavevectors, with the long-ranged forces of the Born charges. A mode's diffusivity sums its couplings to the others by the heat flux, and we gave that sum's delta function a Gaussian's standard deviation of 0.31 meV, which is four spacings of the lower half of the modes. The modes have Bose–Einstein statistics, and the structure is frozen at every temperature. Anharmonicity, the long free paths of sound waves, any electrons' heat and a film's interfaces are left out.", "known_error": "It usually reads low, and it failed its check on changes. For about 35 chalcogenide glasses and films at room temperature, it gave a median of about 0.75 of the measured value, and 0.6 to 1.15 for eight in ten. Most bulk selenides read about 0.7, as did Ge₂Sb₂Te₅, the best-measured film, while one laboratory's films and two Te-rich glasses mostly read high. It followed the changes among bulk Ge–Ga–Se glasses, but among like tellurides it did worse than assuming none. Other temperatures are unchecked, and many such glasses soften or crystallise below 600 K.", "at_300_k_w_per_m_k": 0.12, "along_x_y_and_z_at_300_k_w_per_m_k": [0.121, 0.136, 0.103], "by_temperature_w_per_m_k": {"100 K": 0.113, "150 K": 0.117, "200 K": 0.119, "250 K": 0.12, "300 K": 0.12, "400 K": 0.121, "500 K": 0.121, "600 K": 0.121}}, "dielectric_response": {"method": "Perturbation theory in r²SCAN+rVV10 by our DFT code, on one shifted k-point, with the ions' part from the harmonic modes at Γ. One soft mode can dominate that part in a cell.", "known_error": "These weren't checked against measurements, and defect levels in a quenched cell's gap can inflate them. In 99 chalcogenide cells the electronic constant was a median 6% above that of a method in VASP, and the static one 9%. In this cell, the program warned that the k-points may be too few for this response.", "electronic_dielectric_constant": 11.9, "static_dielectric_constant": 18.8, "mean_born_charges_e": {"As": 1.27, "Ge": 2.4, "Se": -1.39, "Te": -0.18}}, "run_times": ["r²SCAN+rVV10 relaxation, perturbation theory with a field and Allen–Feldman sums in our DFT code (100 atoms): 3,100 s on 16 vCPUs (AMD EPYC)."]}